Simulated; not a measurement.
{"formula": "Pd3CuGa2", "space_group": "Ibam", "property": "Bader charges", "method": {"name": "r²SCAN, with Bader's analysis of the density", "program": "our DFT code", "known_error": "In our tests on over 100 crystals, our DFT code's and VASP's mean charges of an element differed by 0.01 e in the median, and by about 0.3 e at most, in perchlorates, where our DFT code's match a calculation with all the electrons."}, "notes": ["Sites are numbered by element in the order of the structure's list, and are given only where an element's atoms differ by 0.05 e or more.", "A Bader charge is not an oxidation state: in a salt it's usually smaller, and in an alloy it also counts how the atoms share the space.", "Our own script averages the atoms' charges, and gives any maximum of the density on a bond between two like atoms of a non-metal or metalloid to those atoms.", "Electrons between the atoms, as in an electride, count as an atom's unless the density has a maximum there."], "structure": {"cell": {"a": 5.117, "b": 13.157, "c": 5.198}, "sites": [["Pd", "4a", 0, 0, 0.25], ["Pd", "8j", 0.2233, 0.3229, 0], ["Cu", "4b", 0.5, 0, 0.25], ["Ga", "8j", 0.2358, 0.1349, 0]], "relaxed_in": "r²SCAN", "starting_structure": "a calculated one from the Alexandria database"}, "values": {"mean_charges_e": {"Pd": -0.38, "Cu": 0.06, "Ga": 0.54}, "charges_of_unlike_sites_e": {"Pd1": -0.45, "Pd2": -0.35}, "mean_basin_volumes_Å3": {"Pd": 17.1, "Cu": 11.9, "Ga": 12.1}}, "ground_state": {"method": "r²SCAN", "program": "our DFT code", "energy_above_hull_meV_per_atom": 49, "magnetic_order": "none"}, "run_times": {"this_property": ["Our DFT code, r²SCAN single point with Bader charges (12 atoms, 480 k-points): 33 s on 4 vCPUs (AMD EPYC)."]}}